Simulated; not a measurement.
{"formula": "Ag2BiAlSe4", "space_group": "Pmn2_1", "property": "effective masses", "method": {"name": "r²SCAN+rVV10 without spin–orbit coupling or phonons, as the bare bands' conductivity masses, averaged over each edge's carriers at 300 K", "program": "The DFT code and BoltzTraP2 26.3.1", "known_error": "Without spin–orbit coupling, masses in compounds of Tl, Pb, Bi, Po or At can be far off, and in our tests on two lead chalcogenides were about four times the measured ones or more."}, "notes": ["A carrier's mass is the harmonic mean over directions.", "The distance to the next band is the least at one k-point, among the states within 0.1 eV of the edge.", "Spin–orbit coupling on its heavy atoms can change the masses markedly.", "Coordinates of k are in the reciprocal axes of the conventional cell.", "The remaining notes are on the crystal's structure and ground state.", "r²SCAN+rVV10 puts Cu's and Ag's filled d levels too high, so such a compound's gap is typically 0.6 to 1.1 eV too narrow, and can close.", "With spin–orbit coupling a gap in r²SCAN+rVV10 is usually too narrow, so it needn't be nearer the real one than the gap without."], "caution": "Some of these results are doubtful; see the notes after them.", "structure": {"cell": {"a": 9.339, "b": 6.936, "c": 6.619}, "sites": [["Ag", "4b", 0.2531, 0.1942, 0], ["Bi", "2a", 0, 0.2884, 0.4746], ["Al", "2a", 0, 0.6617, 0.9967], ["Se", "2a", 0, 0.3329, 0.8878], ["Se", "2a", 0, 0.6659, 0.3635], ["Se", "4b", 0.2088, 0.8247, 0.8923]], "relaxed_in": "r²SCAN+rVV10", "starting_structure": "a calculated one from the Alexandria database"}, "values": {"electron_mass_mₑ": 0.48, "electron_masses_by_direction_mₑ": {"along c": 0.32, "along a": 0.5, "along b": 0.92}, "electron_density_of_states_mass_mₑ": 0.79, "effective_density_of_conduction_states_at_300_K_per_cm3": 1.8e+19, "conduction_bottom_at": "near k = (0.01, 0.5, 0.42)", "distance_to_the_next_conduction_band_eV": 0.0, "hole_mass_mₑ": 0.68, "hole_masses_by_direction_mₑ": {"along a": 0.38, "along b": 0.78, "along c": 2.2}, "hole_density_of_states_mass_mₑ": 2.1, "effective_density_of_valence_states_at_300_K_per_cm3": 7.4e+19, "valence_top_at": "zone-boundary point k = (0, 0.5, 0)", "distance_to_the_next_valence_band_eV": 0.0}, "ground_state": {"method": "r²SCAN+rVV10", "program": "dft", "energy_above_hull_meV_per_atom": 83, "magnetic_order": "none"}, "notes_on_the_results": {"notes": ["HSE06 puts the valence top at zone-boundary point k = (0.5, 0.5, 0.5), so the holes' masses may differ from these."]}, "run_times": {"this_property": ["r²SCAN+rVV10 single point with band energies, 6 runs (16 atoms, 24 k-points): from 17 s (bands at 36 k-points) to 97 s (bands at 320 k-points) on 16 vCPUs (AMD EPYC), summing to 5.2 min.", "r²SCAN+rVV10 single point with band energies (16 atoms, 24 k-points, bands at 1 k-point): 21 s on 4 vCPUs (AMD EPYC).", "BoltzTraP2, band interpolation and Boltzmann transport (16 atoms, 6 bands, 712 irreducible k-points): 24 s on 4 vCPUs (AMD EPYC).", "Together these used 87 vCPU-minutes."]}}